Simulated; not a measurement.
{"property": "migration barrier of a dopant or an impurity", "host": "Si3N4", "host_structure": "β-phase", "guest": "Zn", "defect": "interstitial Zn", "charge": 2, "unpaired_electrons": 0, "choice_of_charge": "A rough first look in r²SCAN tried the charges +2 and 0. This one was taken as the lowest of those over part of the gap. It needn't be the stable one at a given Fermi level.", "definition": "The highest point of the lowest path that was found on which the guest can travel without end in at least one direction, counted from the defect's lowest form (a form is a relaxed local minimum), at a fixed charge and spin. As for diffusion in equilibrium, the path needn't pass through that form, though a guest that starts there has to get out of it first. The guest may take a host atom's site while that atom stays beside it (within 3.3 Å for the lowest form, unless the path has a lower one, and about 4.3 Å on the way, or 0.3 Å more in the larger cell). It leaves out the energy to form the defect, and any trapping at others.", "method": "Plane-wave PAW DFT in our DFT code, on the host's r²SCAN lattice, with the supercell fixed and all atoms free. Forms were relaxed from many starts and joined by climbing-image elastic bands, in r²SCAN at 420 eV, in 126 sites with one mean-value k-point. The search then went on from its low forms and hops in 280 sites with the Γ point. In all it took 64 relaxations and 47 bands in r²SCAN. r²SCAN's barrier is from single points on the deciding structures, at 520 eV with one mean-value k-point. HSE06's adds to each of those the change from r²SCAN to HSE06 in the 126-site cell, where both relaxed the forms and the bands. HSE06 had no search of its own. The barrier has no spin polarisation. Single points at 420 eV, with the searches' k-points, then tested the lowest form and the highest saddle against r²SCAN's triplet and, if that lay under 2.5 eV above, against a start with opposite spins. Warnings about magnetism can come from those. A charged cell has a uniform background, and no correction, which would nearly cancel in a barrier. There is no zero-point, thermal, spin–orbit or added dispersion term.", "known_errors": "Against measured barriers of interstitials, r²SCAN missed 13 in covalent semiconductors, mostly silicon, by 0.11 eV on average (at worst 0.75 too low); 5 of H, Li and He in TiO₂, SnO₂ and In₂O₃ by 0.42 eV on average (at worst 1.15 too low); and 10 loosely measured ones, most in nitrides, by 0.43 eV on average (at worst 1.15 too low). HSE06 did about as well. None was of a halogen or in HfO₂, ZrO₂ or Al₂O₃, and a measured barrier can include trapping or be along a harder direction. The search can miss a lower form or path. A second one, with other random starts and twice the effort, moved 3 of 97 barriers by over 0.1 eV. VASP, on the same structures, came within 0.02 eV of 18 r²SCAN barriers of closed-shell defects in hosts with a gap, on average, and 0.11 at worst.", "doubts": ["Some of these results are doubtful; see the notes after them."], "migration_barrier_eV": {"r2SCAN": 0.03, "HSE06": 0.04}, "r2SCAN_barrier_is_for_travel": "along [0 0 1]", "directions": {"about": "These are r²SCAN's as relaxed, and those by extent count from form A. Directions and planes are in the conventional cell, and stand for their equivalents, which together may span more dimensions than one path does. All but the lowest had a lighter search, and so are upper bounds.", "r2SCAN_barriers_by_extent_of_travel_eV": {"along [0 0 1]": 0.03}}, "path": {"about": "Structures and energies here are r²SCAN's as relaxed, before the final single points, and energies count from form A. A letter stands for all of a form's copies by symmetry, and a hop may be taken either way. Up to five of the lowest forms are listed, with those on the path. Other atoms than those named may lie well off their sites.", "forms": {"A": {"r2SCAN_energy_eV": 0.0, "is": "Zn between the sites. Nearest to the guest are 3 N at 2.19 Å."}, "B": {"r2SCAN_energy_eV": 3.53, "is": "Zn between the sites. Nearest to the guest are 1 N at 1.88 Å, 4 N at 2.09 Å and 3 Si at 2.34 Å."}, "C": {"r2SCAN_energy_eV": 4.17, "is": "Zn between the sites. Nearest to the guest are 3 N at 1.88 to 2.02 Å, 2 N at 2.26 to 2.31 Å and 1 Si at 2.33 Å."}}, "hops": [{"hop": 1, "between": ["A", "A"], "largest_moves": "Zn by 2.9 Å", "r2SCAN_energies_along_it_eV": [0.0, 0.03, 0.02, 0.01, 0.03, 0.01, 0.0], "is_the_highest": true}], "a_sequence_of_hops_that_repeats": [1], "at_the_highest_saddle": "Nearest to the guest are 6 N at 2.38 Å and at least 6 Si at 2.84 Å."}, "r2SCAN_as_relaxed_by_sites_in_the_supercell_eV": {"126": 0.04, "280": 0.03}, "structures": {"about": "The cells are the host's r²SCAN ones. The atoms are those within 4.5 Å of the guest, in Å from it, as r²SCAN relaxed them. The saddle needn't lie beside the lowest form.", "space_group": "P6_3/m (176)", "conventional_cell_ang": [[7.605, 0.0, 0.0], [-3.803, 6.587, 0.0], [0.0, 0.0, 2.906]], "supercell_ang": [[0.0, 0.0, 14.528], [15.211, 0.0, 0.0], [-7.606, 13.173, 0.0]], "lowest_form": ["Zn 0.00 0.00 0.00", "N -0.93 1.99 0.00", "N -1.26 -1.80 0.00", "N 2.18 -0.19 0.00", "Si 2.25 1.60 0.00", "Si -2.51 1.15 0.00", "Si 0.26 -2.75 0.00", "N 1.37 1.96 -1.45", "N -2.38 0.21 -1.45", "N 1.01 -2.17 -1.45", "N 1.01 -2.17 1.46", "N 1.37 1.96 1.46", "N -2.38 0.21 1.46", "Si -2.23 -1.52 -1.48", "Si 2.43 -1.17 -1.48", "Si -0.20 2.69 -1.48", "Si -2.23 -1.52 1.49", "Si -0.20 2.69 1.49", "Si 2.43 -1.17 1.49", "N -1.37 -1.96 -2.91", "N 2.38 -0.21 -2.91", "N -1.01 2.17 -2.91", "N -1.37 -1.96 2.91", "N -1.01 2.17 2.91", "N 2.38 -0.21 2.91", "Si 2.22 1.52 -2.92", "Si 0.21 -2.68 -2.92", "Si -2.43 1.16 -2.92", "Si 0.21 -2.68 2.93", "Si -2.43 1.16 2.93", "Si 2.22 1.52 2.93", "N 3.83 2.20 0.00", "N -3.82 2.22 0.00", "N -0.01 -4.42 0.00"], "highest_saddle": ["Zn 0.00 0.00 0.00", "N 0.96 -2.06 -0.72", "N 1.30 1.86 -0.72", "N -2.26 0.20 -0.72", "N 2.26 -0.20 0.72", "N -1.30 -1.86 0.72", "N -0.96 2.06 0.72", "Si 2.48 -1.16 -0.75", "Si -0.23 2.73 -0.75", "Si -2.24 -1.56 -0.75", "Si 2.24 1.56 0.75", "Si 0.23 -2.73 0.75", "Si -2.48 1.16 0.75", "N 2.40 -0.21 -2.19", "N -1.38 -1.97 -2.18", "N -1.02 2.18 -2.18", "N 1.02 -2.18 2.19", "N 1.38 1.97 2.19", "N -2.40 0.21 2.19", "Si 2.22 1.51 -2.20", "Si 0.20 -2.68 -2.20", "Si -2.42 1.17 -2.20", "Si 2.42 -1.17 2.21", "Si -0.20 2.68 2.21", "Si -2.22 -1.51 2.21", "N 1.37 1.96 -3.63", "N 1.01 -2.17 -3.63", "N -2.38 0.20 -3.63", "N 2.38 -0.20 3.64", "N -1.37 -1.96 3.64", "N -1.02 2.17 3.64", "N 3.81 -2.20 -0.71", "N 0.00 4.41 -0.71", "N -3.82 -2.20 -0.71", "N 3.82 2.20 0.72", "N 0.00 -4.41 0.72", "N -3.81 2.20 0.72"]}, "notes_on_the_results": {"doubts": ["The lowest form's or the saddle's largest moves, in the smaller cell and then in HSE06, add up to over 0.8 Å, so HSE06's value is less sure."]}, "warnings_in_any_run_including_those_set_aside": {"cutoff_below_recommended": "The cutoff of 420 eV is below the recommended 500 eV.", "barrier_in_doubt": "The path is highest at an end point, so it has no barrier, to the accuracy of force_tolerance.", "neb_end_point": "The first end point is at least 0.616 eV higher than another geometry on the same side of the energy maximum, so the barrier from this end point is underestimated.", "lost_moment": "An atom or the cell lost its initial magnetic moment."}, "run_times": ["a first look at one charge, with several r²SCAN relaxations side by side, in our DFT code (127 atoms): 157 s on 16 vCPUs (AMD EPYC).", "a stretch of the search, which is many r²SCAN relaxations and elastic bands, in our DFT code, 3 runs (127 to 281 atoms): 1,074 to 3,050 s each on 16 vCPUs (AMD EPYC).", "r²SCAN single point, in our DFT code, 2 runs (127 atoms): 16 to 22 s each on 16 vCPUs (AMD EPYC).", "r²SCAN single point, at the higher cutoff and on the finer mesh, in our DFT code, 2 runs (281 atoms): 52 to 58 s each on 16 vCPUs (AMD EPYC).", "relaxations in r²SCAN and then in HSE06, in our DFT code (127 atoms): 94 s on 16 vCPUs (AMD EPYC).", "elastic bands in r²SCAN and then in HSE06, with their ends' relaxations, in our DFT code (127 atoms): 462 s on 16 vCPUs (AMD EPYC).", "HSE06 single point, in our DFT code (127 atoms): 66 s on 16 vCPUs (AMD EPYC).", "r²SCAN single points that test a closed shell against spin-polarised states, in our DFT code, 3 runs (127 to 281 atoms): 54 to 157 s each on 16 vCPUs (AMD EPYC)."]}